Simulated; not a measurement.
{"material": "Re(0001) on MgAl₂O₄(001) (spinel structure)", "family": "metal films on oxides and halides", "design": {"metal": "Re(0001)", "substrate": "MgAl2O4(001)"}, "interface": "Re(0001) on MgAl₂O₄(001) (spinel structure)", "metal_structure": "hcp", "model": "A clean film on a clean face, at 0 K. It is strained to a common cell with at least six of its atoms to a layer, and never to a smaller one or a multiple of that, even where the two lattices match, so it usually meets the face at many different sites. The work of adhesion is the work to part them, or twice the metal's surface energy if that is less. The contact angle follows from it by the Young–Dupré equation.", "method": "r²SCAN+rVV10 with PAW at 450 eV, in the DFT code. The learned potential PET-MAD searched for the face's reconstruction and the film's placing, and DFT relaxed the lowest that it found, with the ceramic's lower half held and the film's outer layers rigid. There is no dipole correction. Each material's crystal and surface energy, and an insulator's band edges, were calculated once beforehand, and aren't among this design's timed runs.", "check_against_measurements": {"summary": "The work of adhesion was compared with published wetting, mostly read at second hand (Harding 1970, Ogino 1973, Li 1992, Gladkikh 2015, and others). Nearly all is of liquid drops, whose works were divided by 0.78, the median ratio of the liquids' measured tensions to the calculated surface energies. On 46 pairs, changes were 0.73 J/m² off, against 0.84 for predicting none, but changes of substrate alone were no better than predicting none, and Fe, Co and Ni on silica came out about 1 J/m² too low. So the least change is supported only for a change of metal. A single contact angle, fitted to all pairs, does better, at 0.60. Pairs that reacted in the laboratory were left out, though some are allowed here, such as Ti on MgO. The angle was not scored, and the height and the barrier are unchecked. Three pairs that were found later, on Y₂O₃ and BaTiO₃, were missed by 0.4 to 0.6 J/m², and leave those figures nearly as they are. Only 16 of the listed crystals were compared, so the rest are unchecked, as are films of Sb, Bi and compounds.", "properties": {"work of adhesion": {"bar": "missed, with an error in a change of 0.73 J/m² where at most 0.45 was allowed, and 73% of signs right where 80% were needed", "least_change_taken_as_resolved": "0.8 J/m²"}}, "failed": {"a work of adhesion's change between two substrates": "an error in a change of 0.68 J/m², against a bar of 0.45 and 0.60 for predicting no change"}}, "known_limit": "The work to part is the strained film's, while the metal's surface energy is the unstrained one. The contact angle, the cap on the work of adhesion and any interface energy therefore mix the two, and may be biased where the strain changes the film's area by over 5%, as it does in this cell. The size of that bias wasn't calculated.", "warnings": ["This face is polar, so half of its outermost plane was moved to the slab's other side. A real one may be compensated otherwise."], "work_of_adhesion_J_per_m2": 0.86, "work_to_part_J_per_m2": 0.86, "work_to_part_before_sides_relax_J_per_m2": 1.29, "work_to_part_by_PET_MAD_J_per_m2": 0.6, "given_back_as_sides_relax_J_per_m2": {"film": 0.25, "ceramic": 0.17}, "contact_angle_degrees": 137, "metal_surface_energy_J_per_m2": 3.21, "ceramic_surface_energy_mean_of_both_faces_J_per_m2": 1.57, "first_layer_above_highest_ceramic_atom_angstrom": 2.55, "first_layer_to_nearest_ceramic_atom": {"Re–Mg": {"least_angstrom": 2.96, "mean_angstrom": 3.63, "film_atoms": 21, "film_atoms_near_the_least": 8, "near_means_within_angstrom": 0.35}, "Re–O": {"least_angstrom": 2.14, "mean_angstrom": 2.96, "film_atoms": 21, "film_atoms_near_the_least": 3, "near_means_within_angstrom": 0.35}, "Re–Al": {"least_angstrom": 2.95, "mean_angstrom": 3.36, "film_atoms": 21, "film_atoms_near_the_least": 13, "near_means_within_angstrom": 0.35}}, "in_the_top_angstrom_of_a_cell_of_the_bare_face": "8 O, 3 Mg and 4 Al", "area_angstrom2": 130.2, "film_principal_strains": [0.0137, -0.0675], "angle_as_laid_between_film_shortest_in_plane_bond_and_face_shortest_repeat_degrees": 0.0, "k_mesh": [3, 2, 1], "electron_barrier_with_HSE06_edges_eV": 3.37, "ceramic_HSE06_gap_on_its_mesh_eV": 7.25, "barrier_range_over_the_middle_atoms_eV": 0.7, "barrier_definition": "The bulk's HSE06 conduction edge, lined up on the electrostatic potential at the slab's middle atoms, less the slab's r²SCAN+rVV10 Fermi level. The range is the span of those atoms' line-ups. That span is between single sites of a thin, relaxed slab, and isn't the mean's error. In 173 test designs the innermost atoms alone moved the mean by at most about 0.25 eV.", "bulk_HSE06_and_r2SCAN_edges_seconds_on_16_CPUs": 7, "structure_relaxed_by_PET_MAD": {"cell_angstrom": [[5.706, 5.706, 0.0], [-11.412, 11.412, 0.0], [0.0, 0.0, 26.593]], "elements": ["Mg", "Mg", "O", "O", "O", "O", "O", "O", "O", "O", "Al", "Al", "Al", "Al", "Al", "Al", "Al", "Al", "O", "O", "O", "O", "O", "O", "O", "O", "Mg", "Mg", "Mg", "Mg", "O", "O", "O", "O", "O", "O", "O", "O", "Al", "Al", "Al", "Al", "Al", "Al", "Al", "Al", "O", "O", "O", "O", "O", "O", "O", "O", "Mg", "Mg", "Mg", "Mg", "O", "O", "O", "O", "O", "O", "O", "O", "Al", "Al", "Al", "Al", "Al", "Al", "Al", "Al", "O", "O", "O", "O", "O", "O", "O", "O", "Mg", "Mg", "Mg", "Mg", "O", "O", "O", "O", "O", "O", "O", "O", "Al", "Al", "Al", "Al", "Al", "Al", "Al", "Al", "O", "O", "O", "O", "O", "O", "O", "O", "Mg", "Mg", "Re", "Re", "Re", "Re", "Re", "Re", "Re", "Re", "Re", "Re", "Re", "Re", "Re", "Re", "Re", "Re", "Re", "Re", "Re", "Re", "Re", "Re", "Re", "Re", "Re", "Re", "Re", "Re", "Re", "Re", "Re", "Re", "Re", "Re", "Re", "Re", "Re", "Re", "Re", "Re", "Re", "Re", "Re", "Re", "Re", "Re", "Re", "Re", "Re", "Re", "Re", "Re", "Re", "Re", "Re", "Re", "Re", "Re", "Re", "Re", "Re", "Re", "Re", "Re", "Re", "Re", "Re", "Re", "Re", "Re", "Re", "Re", "Re", "Re", "Re", "Re", "Re", "Re", "Re", "Re", "Re", "Re", "Re", "Re"], "positions_angstrom": [[-1.418, 1.421, 5.718], [-7.124, 7.127, 5.718], [-0.004, 11.315, 5.502], [-5.71, 17.021, 5.502], [0.004, 5.427, 5.536], [-5.702, 11.133, 5.536], [-0.007, 8.838, 5.535], [-5.713, 14.544, 5.535], [0.0, 2.95, 5.5], [-5.706, 8.656, 5.5], [-7.097, 15.674, 5.802], [-1.391, 9.968, 5.802], [-1.378, 4.291, 5.783], [-7.084, 9.997, 5.783], [1.39, 4.299, 5.802], [-4.316, 10.005, 5.802], [1.378, 9.973, 5.784], [-4.329, 15.679, 5.784], [2.936, 5.534, 5.738], [-2.77, 11.24, 5.738], [-2.94, 5.535, 5.719], [-8.646, 11.241, 5.719], [2.767, 3.025, 5.738], [-2.94, 8.731, 5.738], [-2.769, 3.024, 5.719], [-8.475, 8.73, 5.719], [-0.001, 7.133, 6.464], [-5.707, 12.839, 6.464], [1.419, 1.432, 5.716], [-4.287, 7.138, 5.716], [1.6, 4.295, 7.634], [-4.106, 10.001, 7.634], [-4.114, 4.265, 7.608], [-9.82, 9.971, 7.608], [4.105, 4.264, 7.634], [-1.601, 9.97, 7.634], [-1.593, 4.294, 7.608], [-7.299, 10.0, 7.608], [-8.536, 14.266, 7.757], [-2.83, 8.56, 7.757], [2.826, 8.565, 7.715], [-2.88, 14.271, 7.715], [-2.826, 5.7, 7.714], [-8.533, 11.407, 7.714], [2.828, 5.705, 7.757], [-2.878, 11.411, 7.757], [-1.541, 7.128, 7.762], [-7.247, 12.835, 7.762], [4.064, 7.136, 7.731], [-1.642, 12.842, 7.731], [-4.065, 7.128, 7.731], [-9.771, 12.834, 7.731], [1.539, 7.137, 7.762], [-4.167, 12.843, 7.762], [-0.0, 9.986, 8.686], [-5.706, 15.692, 8.686], [-0.0, 4.28, 8.686], [-5.706, 9.986, 8.686], [-2.858, 8.346, 9.641], [-8.552, 14.058, 9.652], [2.851, 8.453, 9.616], [-2.854, 14.141, 9.579], [-2.843, 5.817, 9.607], [-8.558, 11.531, 9.596], [2.848, 5.932, 9.659], [-2.862, 11.618, 9.62], [-9.98, 12.816, 9.622], [-4.286, 7.116, 9.604], [1.412, 7.172, 9.652], [-4.295, 12.852, 9.634], [-1.422, 7.113, 9.655], [-7.114, 12.824, 9.644], [-1.418, 1.448, 9.621], [-7.131, 7.15, 9.59], [-0.017, 2.697, 9.807], [-5.732, 8.394, 9.765], [0.016, 8.402, 9.811], [-5.681, 14.116, 9.804], [-0.005, 5.871, 9.834], [-5.752, 11.556, 9.79], [0.032, 0.153, 9.802], [-5.678, 5.874, 9.751], [2.875, 5.759, 11.697], [-2.88, 11.421, 11.635], [-2.86, 4.296, 10.876], [-8.532, 9.964, 10.784], [-1.313, 7.227, 11.634], [-6.973, 12.882, 11.593], [-1.269, 1.35, 11.616], [-6.993, 7.055, 11.564], [1.287, 1.486, 11.605], [-4.442, 7.203, 11.589], [1.262, 7.11, 11.674], [-4.409, 12.758, 11.543], [0.0, 5.738, 11.711], [-5.788, 11.399, 11.662], [-5.627, 17.09, 11.674], [-0.019, 11.386, 11.597], [-0.03, 8.585, 11.689], [-5.598, 14.236, 11.692], [-0.029, 2.85, 11.672], [-5.76, 8.542, 11.631], [1.416, 4.325, 11.894], [-4.481, 10.02, 11.859], [1.13, 9.994, 11.883], [-4.401, 15.646, 11.902], [-1.394, 10.014, 11.733], [-6.899, 15.662, 11.888], [-1.143, 4.318, 11.876], [-6.946, 9.916, 11.884], [-2.882, 8.57, 11.67], [2.895, 2.847, 11.689], [-1.106, 21.238, 14.148], [-4.816, 17.507, 14.398], [-7.561, 17.994, 14.356], [-2.952, 19.352, 14.561], [-5.718, 19.857, 14.572], [-8.418, 20.406, 14.474], [-11.036, 21.021, 14.355], [-3.897, 21.697, 14.177], [-6.599, 22.258, 14.329], [-9.232, 22.892, 14.432], [-11.94, 23.514, 14.456], [-14.623, 24.044, 14.426], [-4.573, 24.202, 14.267], [-7.257, 24.75, 14.31], [-9.977, 25.324, 14.361], [-12.725, 25.949, 14.275], [-15.48, 26.461, 14.174], [-8.004, 27.243, 14.356], [-10.716, 27.782, 14.316], [-13.525, 28.365, 14.389], [-11.635, 30.21, 14.41], [-5.265, 15.927, 16.408], [-3.362, 17.831, 16.665], [-6.101, 18.35, 16.663], [-1.425, 19.765, 16.626], [-4.188, 20.312, 16.658], [-6.93, 20.848, 16.647], [-9.615, 21.391, 16.609], [-2.288, 22.162, 16.406], [-4.994, 22.73, 16.434], [-7.69, 23.305, 16.55], [-10.397, 23.86, 16.612], [-13.124, 24.403, 16.622], [-8.807, 18.899, 16.589], [-5.782, 25.184, 16.516], [-8.487, 25.749, 16.541], [-11.229, 26.3, 16.505], [-13.961, 26.822, 16.465], [-12.3, 21.939, 16.578], [-9.307, 28.188, 16.55], [-12.029, 28.725, 16.584], [-15.838, 24.937, 16.596], [-1.069, 21.227, 18.868], [-4.873, 17.423, 18.868], [-7.59, 17.966, 18.868], [-2.971, 19.325, 18.868], [-5.688, 19.868, 18.868], [-8.405, 20.412, 18.868], [-11.122, 20.955, 18.868], [-3.786, 21.77, 18.868], [-6.503, 22.314, 18.868], [-9.22, 22.857, 18.868], [-11.938, 23.401, 18.868], [-14.655, 23.944, 18.868], [-4.601, 24.216, 18.868], [-7.318, 24.759, 18.868], [-10.036, 25.303, 18.868], [-12.753, 25.846, 18.868], [-15.47, 26.39, 18.868], [-8.133, 27.205, 18.868], [-10.851, 27.748, 18.868], [-13.568, 28.292, 18.868], [-11.666, 30.194, 18.868], [-5.235, 15.974, 21.093], [-3.333, 17.876, 21.093], [-6.05, 18.419, 21.093], [-1.431, 19.778, 21.093], [-4.148, 20.321, 21.093], [-6.866, 20.865, 21.093], [-9.583, 21.408, 21.093], [-2.246, 22.223, 21.093], [-4.964, 22.767, 21.093], [-7.681, 23.31, 21.093], [-10.398, 23.854, 21.093], [-13.115, 24.397, 21.093], [-8.768, 18.963, 21.093], [-5.779, 25.212, 21.093], [-8.496, 25.756, 21.093], [-11.213, 26.299, 21.093], [-13.93, 26.842, 21.093], [-12.3, 21.952, 21.093], [-9.311, 28.201, 21.093], [-12.028, 28.744, 21.093], [-15.832, 24.94, 21.093]]}, "structure_relaxed_by_DFT": {"cell_angstrom": [[5.706, 5.706, 0.0], [-11.412, 11.412, 0.0], [0.0, 0.0, 26.593]], "elements": ["Mg", "Mg", "O", "O", "O", "O", "O", "O", "O", "O", "Al", "Al", "Al", "Al", "Al", "Al", "Al", "Al", "O", "O", "O", "O", "O", "O", "O", "O", "Mg", "Mg", "Mg", "Mg", "O", "O", "O", "O", "O", "O", "O", "O", "Al", "Al", "Al", "Al", "Al", "Al", "Al", "Al", "O", "O", "O", "O", "O", "O", "O", "O", "Mg", "Mg", "Mg", "Mg", "O", "O", "O", "O", "O", "O", "O", "O", "Al", "Al", "Al", "Al", "Al", "Al", "Al", "Al", "O", "O", "O", "O", "O", "O", "O", "O", "Mg", "Mg", "Mg", "Mg", "O", "O", "O", "O", "O", "O", "O", "O", "Al", "Al", "Al", "Al", "Al", "Al", "Al", "Al", "O", "O", "O", "O", "O", "O", "O", "O", "Mg", "Mg", "Re", "Re", "Re", "Re", "Re", "Re", "Re", "Re", "Re", "Re", "Re", "Re", "Re", "Re", "Re", "Re", "Re", "Re", "Re", "Re", "Re", "Re", "Re", "Re", "Re", "Re", "Re", "Re", "Re", "Re", "Re", "Re", "Re", "Re", "Re", "Re", "Re", "Re", "Re", "Re", "Re", "Re", "Re", "Re", "Re", "Re", "Re", "Re", "Re", "Re", "Re", "Re", "Re", "Re", "Re", "Re", "Re", "Re", "Re", "Re", "Re", "Re", "Re", "Re", "Re", "Re", "Re", "Re", "Re", "Re", "Re", "Re", "Re", "Re", "Re", "Re", "Re", "Re", "Re", "Re", "Re", "Re", "Re", "Re"], "positions_angstrom": [[-1.418, 1.421, 5.718], [-7.124, 7.127, 5.718], [-0.004, 11.315, 5.502], [-5.71, 17.021, 5.502], [0.004, 5.427, 5.536], [-5.702, 11.133, 5.536], [-0.007, 8.838, 5.535], [-5.713, 14.544, 5.535], [0.0, 2.95, 5.5], [-5.706, 8.656, 5.5], [-7.097, 15.674, 5.802], [-1.391, 9.968, 5.802], [-1.378, 4.291, 5.783], [-7.084, 9.997, 5.783], [1.39, 4.299, 5.802], [-4.316, 10.005, 5.802], [1.378, 9.973, 5.784], [-4.329, 15.679, 5.784], [2.936, 5.534, 5.738], [-2.77, 11.24, 5.738], [-2.94, 5.535, 5.719], [-8.646, 11.241, 5.719], [2.767, 3.025, 5.738], [-2.94, 8.731, 5.738], [-2.769, 3.024, 5.719], [-8.475, 8.73, 5.719], [-0.001, 7.133, 6.464], [-5.707, 12.839, 6.464], [1.419, 1.432, 5.716], [-4.287, 7.138, 5.716], [1.6, 4.295, 7.634], [-4.106, 10.001, 7.634], [-4.114, 4.265, 7.608], [-9.82, 9.971, 7.608], [4.105, 4.264, 7.634], [-1.601, 9.97, 7.634], [-1.593, 4.294, 7.608], [-7.299, 10.0, 7.608], [-8.536, 14.266, 7.757], [-2.83, 8.56, 7.757], [2.826, 8.565, 7.715], [-2.88, 14.271, 7.715], [-2.826, 5.7, 7.714], [-8.533, 11.407, 7.714], [2.828, 5.705, 7.757], [-2.878, 11.411, 7.757], [-1.541, 7.128, 7.762], [-7.247, 12.835, 7.762], [4.064, 7.136, 7.731], [-1.642, 12.842, 7.731], [-4.065, 7.128, 7.731], [-9.771, 12.834, 7.731], [1.539, 7.137, 7.762], [-4.167, 12.843, 7.762], [0.0, 9.986, 8.686], [-5.706, 15.692, 8.686], [0.0, 4.28, 8.686], [-5.706, 9.986, 8.686], [-2.855, 8.35, 9.628], [-8.55, 14.057, 9.653], [2.857, 8.448, 9.605], [-2.855, 14.14, 9.59], [-2.841, 5.822, 9.597], [-8.557, 11.529, 9.602], [2.851, 5.923, 9.654], [-2.853, 11.618, 9.626], [-9.983, 12.818, 9.622], [-4.284, 7.12, 9.602], [1.41, 7.164, 9.646], [-4.282, 12.845, 9.642], [-1.425, 7.114, 9.645], [-7.114, 12.82, 9.648], [-1.415, 1.448, 9.621], [-7.121, 7.142, 9.597], [-0.01, 2.701, 9.783], [-5.736, 8.394, 9.749], [0.011, 8.392, 9.76], [-5.673, 14.115, 9.801], [-0.013, 5.861, 9.811], [-5.742, 11.562, 9.771], [0.041, 0.145, 9.803], [-5.676, 5.88, 9.73], [2.86, 5.812, 11.686], [-2.844, 11.42, 11.661], [-2.845, 4.295, 10.851], [-8.527, 9.963, 10.806], [-1.3, 7.233, 11.601], [-6.966, 12.875, 11.588], [-1.263, 1.37, 11.582], [-6.963, 7.043, 11.576], [1.28, 1.507, 11.598], [-4.426, 7.204, 11.572], [1.254, 7.116, 11.612], [-4.41, 12.734, 11.564], [-0.044, 5.771, 11.676], [-5.748, 11.364, 11.62], [-5.622, 17.121, 11.678], [0.03, 11.388, 11.579], [-0.005, 8.608, 11.606], [-5.613, 14.194, 11.664], [-0.044, 2.866, 11.643], [-5.738, 8.548, 11.608], [1.382, 4.334, 11.919], [-4.435, 9.995, 11.802], [1.165, 9.992, 11.801], [-4.437, 15.62, 11.902], [-1.332, 9.992, 11.749], [-6.94, 15.667, 11.887], [-1.153, 4.331, 11.878], [-6.916, 9.923, 11.876], [-2.876, 8.575, 11.654], [2.879, 2.799, 11.697], [-1.266, 21.308, 14.022], [-5.026, 17.512, 14.576], [-7.782, 17.928, 14.555], [-3.103, 19.465, 14.681], [-5.903, 19.865, 14.667], [-8.654, 20.358, 14.605], [-11.32, 20.984, 14.524], [-4.084, 21.711, 14.076], [-6.828, 22.244, 14.347], [-9.474, 22.858, 14.52], [-12.164, 23.501, 14.531], [-14.817, 24.108, 14.548], [-4.793, 24.159, 14.463], [-7.484, 24.736, 14.489], [-10.181, 25.328, 14.507], [-12.883, 25.986, 14.337], [-15.618, 26.54, 14.083], [-8.281, 27.261, 14.548], [-10.953, 27.844, 14.533], [-13.718, 28.434, 14.57], [-11.786, 30.357, 14.583], [-5.444, 15.937, 16.507], [-3.555, 17.85, 16.776], [-6.331, 18.332, 16.788], [-1.618, 19.81, 16.696], [-4.42, 20.312, 16.7], [-7.169, 20.821, 16.675], [-9.835, 21.383, 16.663], [-2.527, 22.134, 16.536], [-5.255, 22.696, 16.497], [-7.914, 23.287, 16.605], [-10.598, 23.868, 16.639], [-13.283, 24.444, 16.637], [-9.058, 18.871, 16.704], [-6.012, 25.175, 16.638], [-8.698, 25.759, 16.651], [-11.407, 26.326, 16.6], [-14.11, 26.86, 16.542], [-12.513, 21.962, 16.658], [-9.505, 28.238, 16.669], [-12.209, 28.77, 16.702], [-15.987, 25.001, 16.644], [-1.254, 21.25, 18.992], [-5.058, 17.446, 18.992], [-7.775, 17.989, 18.992], [-3.156, 19.348, 18.992], [-5.873, 19.891, 18.992], [-8.59, 20.434, 18.992], [-11.307, 20.978, 18.992], [-3.971, 21.793, 18.992], [-6.688, 22.336, 18.992], [-9.405, 22.88, 18.992], [-12.123, 23.423, 18.992], [-14.84, 23.967, 18.992], [-4.786, 24.238, 18.992], [-7.503, 24.782, 18.992], [-10.221, 25.325, 18.992], [-12.938, 25.869, 18.992], [-15.655, 26.412, 18.992], [-8.318, 27.227, 18.992], [-11.036, 27.771, 18.992], [-13.753, 28.314, 18.992], [-11.851, 30.216, 18.992], [-5.42, 15.996, 21.217], [-3.518, 17.898, 21.217], [-6.235, 18.442, 21.217], [-1.616, 19.8, 21.217], [-4.333, 20.344, 21.217], [-7.051, 20.887, 21.217], [-9.768, 21.431, 21.217], [-2.431, 22.246, 21.217], [-5.149, 22.789, 21.217], [-7.866, 23.333, 21.217], [-10.583, 23.876, 21.217], [-13.3, 24.42, 21.217], [-8.953, 18.985, 21.217], [-5.964, 25.235, 21.217], [-8.681, 25.778, 21.217], [-11.398, 26.322, 21.217], [-14.115, 26.865, 21.217], [-12.485, 21.974, 21.217], [-9.496, 28.224, 21.217], [-12.213, 28.767, 21.217], [-16.017, 24.963, 21.217]]}, "run_times": ["search of a film's placings with PET-MAD (196 atoms): 169 s on 16 vCPUs (AMD EPYC).", "r²SCAN+rVV10 relaxation of a slab, 5 runs (84 to 196 atoms): 72 to 1,100 s each on 16 vCPUs (AMD EPYC, Intel Xeon).", "r²SCAN+rVV10 levels of a slab (196 atoms): 123 s on 16 vCPUs (AMD EPYC)."]}